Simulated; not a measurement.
{"formula": "ScAgAuGa", "space_group": "F-43m", "property": "Bader charges", "method": {"name": "r²SCAN, with Bader's analysis of the density", "program": "our DFT code", "known_error": "In our tests on over 100 crystals, our DFT code's and VASP's mean charges of an element differed by 0.01 e in the median, and by about 0.3 e at most, in perchlorates, where our DFT code's match a calculation with all the electrons."}, "notes": ["A Bader charge is not an oxidation state: in a salt it's usually smaller, and in an alloy it also counts how the atoms share the space.", "Our own script averages the atoms' charges, and gives any maximum of the density on a bond between two like atoms of a non-metal or metalloid to those atoms.", "Electrons between the atoms, as in an electride, count as an atom's unless the density has a maximum there.", "The values leave out spin–orbit coupling."], "structure": {"cell": {"a": 6.548}, "sites": [["Sc", "4a", 0, 0, 0], ["Ag", "4c", 0.25, 0.25, 0.25], ["Au", "4d", 0.75, 0.75, 0.75], ["Ga", "4b", 0.5, 0.5, 0.5]], "relaxed_in": "r²SCAN", "starting_structure": "a calculated one from the Open Quantum Materials Database"}, "values": {"mean_charges_e": {"Sc": 1.61, "Ag": -0.51, "Au": -1.25, "Ga": 0.15}, "mean_basin_volumes_Å3": {"Sc": 10.7, "Ag": 19.6, "Au": 24.0, "Ga": 15.9}}, "ground_state": {"method": "r²SCAN", "program": "our DFT code", "energy_above_hull_meV_per_atom": 121, "magnetic_order": "none"}, "run_times": {"this_property": ["Our DFT code, r²SCAN single point with Bader charges (4 atoms, 14×14×14 k-mesh): 12 s on 4 vCPUs (AMD EPYC)."]}}